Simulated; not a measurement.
{"formula": "TlPb4Sb3O13", "space_group": "R3m", "property": "relaxed structure and formation energy", "method": {"name": "r²SCAN", "program": "dft", "known_error": "On oxides and halides in our tests, it missed measured formation enthalpies by 0.07 eV per atom and volumes by 1% on average. Its competing phases and elements may have used any of our builds. Put on one zero, their energies agreed within 0.13 meV per atom in nine of ten, but about one magnetic run in fifty ended in another state."}, "notes": ["A learned potential took the relaxation's first steps, and DFT finished it. No distortion of lower symmetry was looked for, except any that an order of spins or orbitals brings, so the crystal may be unstable against one.", "The values with spin–orbit coupling rest on a further run, with no atom moved. All the others leave it out. In our tests on four compounds of Pb, formation energies lay 0.12 eV per atom below measured enthalpies on average without the coupling, and 0.03 below with it.", "The hull is built from a list of measured and predicted phases of these elements, in the same method. Most of those were relaxed by a learned potential and then loosely by DFT, which in a few left the potential's cell as it was.", "Without spin–orbit coupling, which lowers free atoms of Tl, Pb, Bi and Po, the cohesive energy is too high.", "A label such as Pb1 counts that element's sites, in the structure's order.", "The formation energy is relative to hcp Tl, fcc Pb, rhombohedral Sb and O₂ molecules.", "Our list of phases has no other structure of this formula, so none was compared.", "The gap in r²SCAN is typically 20 to 30% too narrow, by our tests.", "With spin–orbit coupling a gap in r²SCAN is usually too narrow, so it needn't be nearer the real one than the gap without."], "values": {"formation_energy_eV_per_atom": -1.431, "energy_above_hull_meV_per_atom": 0, "cohesive_energy_eV_per_atom": 4.19, "band_gap_eV": 1.7, "gap_is_direct": false, "least_direct_gap_eV": 1.74, "density_g_per_cm3": 8.73, "volume_Å3_per_atom": 14.55, "magnetic_order": "none", "formation_energy_with_spin_orbit_eV_per_atom": -1.36, "band_gap_with_spin_orbit_eV": 1.59, "least_direct_gap_with_spin_orbit_eV": 1.63, "dimensions_of_bonding": 3, "is_polar": true, "nearest_neighbours_Å": {"Sb–O": 1.95, "Tl–O": 2.24, "Pb–O": 2.27}, "neighbours": {"Tl": "6 O (3 at 2.24 and 3 at 2.27 Å) [TlO₆ octahedron, angles 84 to 97°]", "Pb1": "7 O (1 at 2.27 and 6 at 2.67 Å)", "Pb2": "7 O at 2.34 to 2.86 Å", "Sb": "6 O at 1.95 to 2.01 Å [SbO₆ octahedron, angles 85 to 95°]", "O1": "4 Pb (1 at 2.27 and 3 at 2.34 Å)", "O2 and O5": "2 Sb at 2.00 to 2.01 Å (140 to 141° apart) and 2 Pb at 2.67 to 2.86 Å", "O3 and O4": "1 Sb at 1.95 to 1.97 Å, 1 Tl at 2.24 to 2.27 Å (Sb–O–Tl 127 to 128°) and 2 Pb at 2.56 to 2.60 Å"}, "shortest_distances_of_other_pairs_Å": {"Pb–Pb": 3.74, "Pb–Sb": 3.77, "Sb–Sb": 3.77, "Tl–Sb": 3.77, "Tl–Pb": 3.78}, "lowest_mixture_of_other_formulas": [{"formula": "Pb14Sb10O39", "space_group": "Amm2", "share_of_atoms": 0.833, "formation_energy_eV_per_atom": -1.483, "structure_is_by_analogy": true}, {"formula": "Tl2O3", "space_group": "Ia-3", "share_of_atoms": 0.119, "formation_energy_eV_per_atom": -0.783, "structure_is_from": "the Materials Project"}, {"formula": "PbSb2O6", "space_group": "P-31m", "share_of_atoms": 0.048, "formation_energy_eV_per_atom": -1.552, "structure_is_from": "the Materials Project"}], "energy_above_that_mixture_meV_per_atom": -28}, "structure": {"cell": {"a": 7.558, "c": 18.533}, "sites": [["Tl", "3a", 0, 0, -0.0001], ["Pb", "3a", 0, 0, 0.4975], ["Pb", "9b", 0.1677, 0.8323, 0.3343], ["Sb", "9b", 0.1663, 0.8337, 0.8337], ["O", "3a", 0, 0, 0.6197], ["O", "9b", 0.1311, 0.8689, 0.1819], ["O", "9b", 0.147, 0.853, 0.9381], ["O", "9b", 0.1839, 0.8161, 0.7283], ["O", "9b", 0.203, 0.797, 0.4858]], "relaxed_in": "r²SCAN", "before_relaxation": {"source": "a guess, made by putting other elements into another crystal's structure, and relaxing or resizing it with learned potentials", "space_group": "R3m", "cell": {"a": 7.563, "c": 18.536}, "sites": [["Tl", "3a", 0, 0, 0], ["Pb", "3a", 0, 0, 0.4969], ["Pb", "9b", 0.1671, 0.8329, 0.3336], ["Sb", "9b", 0.1662, 0.8338, 0.8336], ["O", "3a", 0, 0, 0.6199], ["O", "9b", 0.1315, 0.8685, 0.1824], ["O", "9b", 0.1472, 0.8528, 0.9383], ["O", "9b", 0.184, 0.816, 0.7281], ["O", "9b", 0.2023, 0.7977, 0.4859]]}}, "notes_on_the_results": {"notes": ["Through its 6 O, Tl shares edges with 6 Pb, and corners with 6 Sb. Through its 7 O, Pb1 shares edges with 3 Pb and 6 Sb, and corners with 3 Pb. Through its 7 O, Pb2 shares edges with 2 Tl, 3 Pb and 4 Sb, and corners with 3 Pb. Through its 6 O, Sb shares edges with 6 Pb, and corners with 2 Tl and 4 Sb (Sb–O–Sb 140 to 141°).", "The relaxed crystal is itself among the listed phases, one built by analogy with a form of Pb₄InSb₃O₁₃.", "No moments survive from a start with parallel spins.", "The band gap is indirect, from a point near k = (0.2, 0, 1.4) to Γ. The least direct gap lies at Γ. Here k is in the reciprocal axes of the conventional cell."]}, "run_times": {"relaxation_and_ground_state": ["The learned potential PET-MAD, first guess at the structure, which DFT may not use (21 atoms): 14 s on 4 vCPUs (AMD EPYC).", "r²SCAN single point, 3 runs (21 atoms): from 21 s (3×3×3 k-mesh) to 44 s (5×5×5 k-mesh) on 4 vCPUs (Intel Xeon), summing to 90 s.", "r²SCAN relaxation (21 atoms, 3×3×3 k-mesh, 6 steps): 47 s on 4 vCPUs (Intel Xeon).", "r²SCAN single point with band energies (21 atoms, 3×3×3 k-mesh, bands at 33 k-points): 10 s on 16 vCPUs (Intel Xeon).", "r²SCAN single point with band energies (21 atoms, 3×3×3 k-mesh, bands at 7 k-points): 22 s on 4 vCPUs (Intel Xeon).", "r²SCAN+SOC single point with band energies, 2 runs (21 atoms, 3×3×3 k-mesh): 23 s (with a search for the band edges over many further k-points) and 31 s (bands at 8 k-points) on 16 vCPUs (Intel Xeon).", "Together these used 29 vCPU-minutes."]}}